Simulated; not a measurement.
{"material": "amorphous Hf₄₀Sc₃₄Zr₂₆ oxynitride with 29% N", "family": "amorphous high-κ oxides", "design": {"base": "Zr", "second": "Sc", "second_percent": 34, "third": "Hf", "third_percent": 40, "fourth": null, "fourth_percent": 0, "nitrogen": 29}, "nominal_atomic_percent": {"Hf": 15.39, "N": 17.84, "O": 43.67, "Sc": 13.09, "Zr": 10.01}, "method": "One cell of this glass, which learned potentials quenched from the melt and DFT then relaxed. One cell's values scatter about the glass's. Springs kept the hot anions from pairing. So fast a quench leaves more disorder than a real glass has, and the composition may really crystallise or unmix. VASP then calculated the cells in r²SCAN+rVV10 at one k-point, without spin. A cell counts as relaxed if no force is over 0.15 eV/Å. A learned potential proposes how the ions follow a strain or a field, and directions in which it slides are pinned. That can leave one cell's modulus a fifth too high. The moduli are Voigt's averages, an upper bound. Neighbours are counted within 1.32 times the cation's usual distance to its three nearest anions, and their means are over the cations. The mean bond length averages each kind of bond's median. The formation energy is from the elements' crystals and molecules, whose runs had their own cutoff and k-meshes, with no correction. The electrons' responses are plain r²SCAN's. The spectrum is of independent electrons on a finer mesh, with the empty bands raised by HSE06's shift. Tauc's line is fitted where α is 30,000 to 200,000 per cm, and no gap is given where it ends well below the cells' lowest transitions. The index is at 633 nm, from ε∞ in a finite field, with that spectrum's dispersion.", "check_against_measurements": {"summary": "Against measurements on dense films and bulk glasses of oxides and oxynitrides, this method's mean error, and its root-mean-square error in a change, were: density 1% low and 5% (45 cases); Young's modulus 18% low and 21% (29 cases); index 1% high and 3% (34 cases); dielectric constant κ 3% low and 37% (76 cases); Tauc gap 13% low and 23% (31 cases, and 1 with no value). Over amorphous materials of all sorts, they were 1% high and 2% for 50 bond lengths, and 1% high and 13% for 53 coordination numbers. No formation energy or thermal conductivity was compared.", "properties": {"density": {"bar": "met", "least_change_taken_as_resolved": "12%"}, "Young's modulus": {"bar": "missed, with an error in a change of 21% (23% among films), against a bar of 11% and 64% for predicting no change", "least_change_taken_as_resolved": "26%"}, "refractive index": {"bar": "missed, with an error in a change of 4.1% among films, against a bar of 3.5% and 19% for predicting no change", "least_change_taken_as_resolved": "7%"}, "dielectric constant κ": {"bar": "missed, with an error in a change of 37% (45% among films), against a bar of 15% and 90% for predicting no change", "least_change_taken_as_resolved": "57%"}, "Tauc gap": {"bar": "missed, with an error in a change of 23%, against a bar of 9% and 39% for predicting no change", "least_change_taken_as_resolved": "26%"}, "mean bond length": {"bar": "missed, with an error in a change of 2.7% among films, against a bar of 2% and 22% for predicting no change", "least_change_taken_as_resolved": "4%"}, "mean coordination number": {"bar": "missed, with an error in a change of 13% (15% among films), against a bar of 10% and 69% for predicting no change", "least_change_taken_as_resolved": "17%"}}}, "atoms_in_the_cell": {"Hf": 16, "N": 18, "O": 43, "Sc": 12, "Zr": 10}, "density_g_per_cm3": 6.89, "youngs_modulus_gpa": 154.049, "mean_coordination": 5.921, "mean_bond_length_angstrom": 2.131, "formation_energy_ev_per_atom": -3.091, "bulk_modulus_gpa": 153.418, "shear_modulus_gpa": 57.798, "failures": [], "structure_from_the_learned_potential": {"cubic_cell_side_angstrom": 10.827, "positions_angstrom": {"Hf": [[5.317, 7.171, 3.44], [2.543, 3.093, 9.552], [0.315, 4.382, 0.787], [7.622, 8.991, 2.513], [8.419, 3.621, 9.248], [5.655, 3.825, 1.252], [2.876, 9.591, 2.503], [4.307, 7.868, 7.61], [0.665, 2.147, 2.933], [3.41, 1.507, 4.438], [5.178, 2.693, 7.103], [8.299, 6.245, 0.752], [5.559, 10.058, 5.388], [5.29, 5.101, 9.396], [0.264, 2.505, 6.462], [9.875, 0.318, 8.404]], "N": [[1.415, 2.529, 0.63], [0.569, 4.488, 6.312], [3.219, 7.626, 3.033], [2.502, 6.774, 7.362], [10.07, 10.819, 10.535], [4.386, 2.534, 2.984], [1.17, 10.64, 8.644], [4.821, 5.305, 2.576], [4.252, 6.984, 9.818], [6.957, 3.177, 2.864], [6.591, 3.779, 8.31], [8.518, 7.54, 9.917], [9.002, 9.325, 4.092], [6.834, 4.975, 0.022], [0.6, 7.555, 9.459], [4.074, 3.857, 10.728], [8.271, 7.283, 6.876], [4.386, 0.836, 6.145]], "O": [[2.28, 0.872, 2.628], [5.567, 1.648, 0.785], [6.607, 3.394, 5.783], [5.575, 8.597, 1.834], [9.881, 2.416, 8.284], [6.975, 0.473, 4.607], [1.515, 1.993, 4.835], [2.351, 5.752, 4.694], [3.851, 9.42, 8.923], [3.55, 10.251, 0.723], [4.435, 10.562, 3.636], [10.092, 0.627, 6.326], [7.355, 6.903, 2.488], [0.033, 7.354, 4.564], [7.551, 0.064, 1.791], [9.811, 9.06, 8.033], [9.899, 2.634, 4.439], [5.678, 6.281, 7.651], [6.662, 8.537, 4.316], [7.865, 0.124, 8.383], [6.222, 5.883, 4.886], [5.934, 9.182, 7.162], [9.655, 5.383, 2.014], [2.996, 1.167, 9.902], [3.866, 4.084, 8.091], [9.34, 8.305, 1.611], [1.605, 9.517, 4.112], [8.914, 5.365, 4.77], [2.017, 2.314, 7.567], [1.067, 4.225, 2.896], [6.407, 9.594, 10.034], [9.839, 2.883, 1.734], [1.253, 4.63, 9.461], [9.592, 4.975, 10.304], [3.922, 3.486, 5.527], [7.998, 2.039, 10.454], [1.684, 5.916, 0.897], [2.649, 9.352, 6.654], [10.249, 0.48, 2.804], [4.414, 8.0, 5.369], [1.094, 9.355, 1.299], [5.053, 1.32, 8.561], [8.924, 4.919, 7.758]], "Sc": [[10.726, 9.042, 3.093], [1.05, 8.825, 7.86], [0.187, 5.324, 4.527], [7.604, 8.946, 8.333], [8.773, 3.928, 3.271], [6.131, 1.245, 2.786], [10.238, 8.75, 10.712], [2.771, 5.609, 2.589], [9.05, 0.498, 4.637], [1.388, 0.176, 10.695], [3.524, 1.71, 1.129], [6.459, 0.803, 9.81]], "Zr": [[9.634, 6.706, 8.484], [7.206, 5.24, 6.697], [4.78, 8.797, 10.744], [2.187, 6.395, 9.742], [5.466, 4.036, 4.174], [2.505, 4.834, 6.567], [3.168, 0.265, 7.929], [2.381, 7.849, 5.049], [9.122, 1.095, 1.046], [8.554, 7.415, 4.929]]}}, "structure_relaxed_by_dft": {"cubic_cell_side_angstrom": 10.814, "positions_angstrom": {"Hf": [[5.309, 7.155, 3.445], [2.527, 3.085, 9.524], [0.331, 4.37, 0.793], [7.609, 8.975, 2.501], [8.399, 3.648, 9.26], [5.664, 3.81, 1.235], [2.887, 9.578, 2.508], [4.314, 7.846, 7.605], [0.669, 2.134, 2.926], [3.384, 1.495, 4.447], [5.174, 2.701, 7.096], [8.315, 6.233, 0.764], [5.548, 10.027, 5.378], [5.295, 5.103, 9.375], [0.231, 2.519, 6.454], [9.846, 0.334, 8.392]], "N": [[1.405, 2.498, 0.621], [0.538, 4.504, 6.275], [3.208, 7.603, 3.025], [2.486, 6.77, 7.331], [10.07, 10.805, 10.527], [4.378, 2.517, 2.988], [1.163, 10.648, 8.61], [4.834, 5.29, 2.573], [4.241, 6.98, 9.772], [6.96, 3.135, 2.858], [6.595, 3.79, 8.279], [8.507, 7.529, 9.921], [8.996, 9.324, 4.084], [6.847, 4.961, 0.009], [0.611, 7.572, 9.438], [4.069, 3.852, 10.718], [8.252, 7.293, 6.878], [4.393, 0.836, 6.138]], "O": [[2.293, 0.875, 2.635], [5.556, 1.642, 0.787], [6.602, 3.38, 5.76], [5.545, 8.615, 1.858], [9.862, 2.425, 8.283], [6.966, 0.449, 4.594], [1.487, 1.977, 4.84], [2.346, 5.72, 4.673], [3.841, 9.408, 8.918], [3.534, 10.258, 0.715], [4.431, 10.545, 3.648], [10.054, 0.642, 6.32], [7.323, 6.888, 2.467], [0.052, 7.357, 4.551], [7.535, 0.052, 1.769], [9.792, 9.06, 8.005], [9.881, 2.633, 4.429], [5.691, 6.285, 7.639], [6.667, 8.521, 4.315], [7.842, 0.124, 8.4], [6.219, 5.877, 4.878], [5.914, 9.172, 7.165], [9.677, 5.389, 2.066], [2.997, 1.172, 9.864], [3.871, 4.093, 8.103], [9.329, 8.283, 1.621], [1.627, 9.514, 4.114], [8.894, 5.352, 4.795], [2.007, 2.386, 7.533], [1.1, 4.198, 2.871], [6.389, 9.564, 10.04], [9.832, 2.886, 1.738], [1.221, 4.61, 9.496], [9.581, 4.973, 10.339], [3.914, 3.456, 5.521], [7.984, 2.046, 10.439], [1.684, 5.927, 0.892], [2.663, 9.344, 6.64], [10.251, 0.47, 2.786], [4.414, 7.983, 5.357], [1.109, 9.324, 1.297], [5.057, 1.329, 8.551], [8.933, 4.929, 7.766]], "Sc": [[10.726, 9.025, 3.104], [1.032, 8.829, 7.823], [0.181, 5.332, 4.47], [7.584, 8.937, 8.339], [8.754, 3.919, 3.276], [6.111, 1.218, 2.787], [10.267, 8.742, 10.742], [2.777, 5.598, 2.57], [9.033, 0.51, 4.622], [1.405, 0.171, 10.665], [3.513, 1.723, 1.129], [6.442, 0.796, 9.816]], "Zr": [[9.62, 6.723, 8.476], [7.218, 5.226, 6.674], [4.757, 8.784, 10.74], [2.173, 6.379, 9.725], [5.456, 4.017, 4.157], [2.482, 4.803, 6.54], [3.186, 0.251, 7.914], [2.376, 7.828, 5.049], [9.106, 1.097, 1.045], [8.53, 7.409, 4.93]]}}, "run_times": ["melt and quench on the learned potential PET-MAD-S 1.6 (with VASP's single points, to correct its pressure), 6 runs (99 to 101 atoms): 5,315 to 9,520 s each on 4 vCPUs (AMD EPYC).", "r²SCAN+rVV10 relaxation in VASP, 6 runs (99 to 101 atoms): 448 to 2,794 s each on 16 vCPUs (AMD EPYC).", "r²SCAN response to a field in VASP, 4 runs (99 to 101 atoms): 2,575 to 3,652 s each on 16 vCPUs (AMD EPYC).", "r²SCAN+rVV10 force constants in VASP, 4 runs (99 to 101 atoms): 608 to 1,091 s each on 16 vCPUs (AMD EPYC).", "r²SCAN+rVV10 elastic constants in VASP, 6 runs (99 to 101 atoms): 1,417 to 2,772 s each on 16 vCPUs (AMD EPYC).", "HSE06 levels in VASP, 4 runs (99 to 101 atoms): 332 to 543 s each on 16 vCPUs (AMD EPYC).", "r²SCAN optical spectrum in VASP, 4 runs (99 to 101 atoms): 986 to 1,658 s each on 16 vCPUs (AMD EPYC)."]}